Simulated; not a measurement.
{"formula": "KTl2AsI6", "space_group": "R3", "property": "orbital make-up of the electronic states", "method": {"name": "r²SCAN+rVV10, with Löwdin's projections of the states", "program": "our DFT code", "known_error": "In our tests on 61 crystals, our DFT code and VASP agreed within 0.05 eV on a centre and 1 point on a share nine times in ten, but another choice of orbitals often changes a share by 10 to 60% of itself, and typically moves a centre by 0.1 eV, or by 0.3 for an early metal's d and 0.7 for a metal's p."}, "notes": ["Our DFT code projects the states on free atoms' orbitals, made orthogonal by Löwdin's method, and our own script averages over energy, so counts and shares are approximate.", "A shell's centre is the mean energy of the middle 80% of its filled states, over all its element's atoms, and its marks are the means around their 10% and 90% points. Its count includes its share of the bonds, so a formally empty shell has one too.", "Energies are from the valence-band top, and states are counted down to −17 eV. A shell may have gaps between its marks, so its centre is a mean and needn't be a level. Weight in a distant band can pull a mark far out, and the centre too.", "The shares of the highest filled and the lowest empty state are means over any states that are degenerate with them. Those within 0.3 eV can differ, since a flatter band nearby can outweigh that state.", "The rest of the states lies in shells that aren't named, such as most elements' outer s, or in no orbital, as between the atoms. Most metals' empty p shells aren't projected on, so their neighbours' counts and shares take in part of that weight.", "These states are calculated without spin–orbit coupling, which would split I 5p and Tl 6p.", "The remaining notes are on the crystal's structure and ground state.", "Without spin–orbit coupling, the gap in r²SCAN+rVV10 of a halide of Tl or Pb is typically about 10% too narrow.", "With spin–orbit coupling a gap in r²SCAN+rVV10 is usually too narrow, so it needn't be nearer the real one than the gap without."], "caution": "The crystal's structure or ground state is in some doubt; see the notes after the results.", "values": {"filled_shells": {"K 3p": {"electrons_per_atom": 6.0, "centre_eV": -13.13, "lower_mark_eV": -13.2, "upper_mark_eV": -12.8}, "Tl 6s": {"electrons_per_atom": 2.0, "centre_eV": -3.96, "lower_mark_eV": -4.7, "upper_mark_eV": -0.5}, "Tl 6p": {"electrons_per_atom": 0.9, "centre_eV": null, "lower_mark_eV": null, "upper_mark_eV": -0.8}, "As 4s": {"electrons_per_atom": 2.0, "centre_eV": -10.01, "lower_mark_eV": -13.0, "upper_mark_eV": -2.3}, "As 4p": {"electrons_per_atom": 2.6, "centre_eV": null, "lower_mark_eV": null, "upper_mark_eV": -2.9}, "I 5p": {"electrons_per_atom": 5.3, "centre_eV": -1.33, "lower_mark_eV": -3.5, "upper_mark_eV": -0.4}}, "shares_within_0.3_eV_of_the_valence_band_top_percent": {"I 5p": 84, "Tl 6s": 12, "As 4s": 2, "Tl 6p": 1, "the rest": 1}, "shares_within_0.3_eV_of_the_conduction_band_bottom_percent": {"As 4p": 47, "I 5p": 33, "Tl 6p": 8, "the rest": 11}, "shares_of_the_highest_filled_state_percent": {"I 5p": 88, "Tl 6s": 7, "As 4s": 4, "the rest": 1}, "shares_of_the_lowest_empty_state_percent": {"As 4p": 47, "I 5p": 30, "Tl 6p": 5, "the rest": 17}}, "structure": {"cell": {"a": 8.594, "c": 19.618}, "sites": [["K", "3a", 0, 0, 0], ["Tl", "3a", 0, 0, 0.212], ["Tl", "3a", 0, 0, 0.7346], ["As", "3a", 0, 0, 0.5122], ["I", "9b", 0.021, 0.743, 0.5988], ["I", "9b", 0.0829, 0.3678, 0.0967]], "relaxed_in": "r²SCAN+rVV10", "starting_structure": "a calculated one from the Alexandria database"}, "ground_state": {"method": "r²SCAN+rVV10", "program": "our DFT code", "energy_above_hull_meV_per_atom": 72, "magnetic_order": "none"}, "notes_on_the_results": {"notes": ["Part of Tl 6p lies far down, among the s bands, which pull its lower mark down to −11.9 eV, and can pull its centre too, which comes out at −3.04 eV, so neither is given as a value.", "Part of As 4p lies far down, among the s bands, which pull its lower mark down to −9.5 eV, and can pull its centre too, which comes out at −3.92 eV, so neither is given as a value.", "The highest energy at which K 3p holds most of the states is −13.07 eV, with no empty range between that and the next filled states.", "The remaining notes are on the crystal's structure and ground state.", "The crystal's relaxation moved far from the starting structure."]}, "run_times": {"this_property": ["Our DFT code, r²SCAN+rVV10 single point with density of states (10 atoms, 4×4×4 k-mesh, 8×8×8 k-mesh for the density of states): 57 s on 16 vCPUs (Intel Xeon)."]}}